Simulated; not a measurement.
{"formula": "SrZnSn(PO4)2", "space_group": "P-1", "property": "band gap under pressure", "method": {"name": "r²SCAN, from cells of slightly less and more volume with the shape and atoms relaxed, at 0 K", "program": "dft", "known_error": "In our tests of r²SCAN on nine mostly stiff crystals without moments, the gap's dE/d ln V was on average 1.0 eV from the measured one and its dE/dP 7 meV per GPa, though a soft crystal's error per GPa can be many times that."}, "notes": ["The slopes leave out spin–orbit coupling, which can change them.", "The remaining notes are on the crystal's structure and ground state.", "The gap in r²SCAN is typically 20 to 30% too narrow, by our tests."], "caution": "Some of these results are doubtful; see the notes after them.", "structure": {"cell": {"a": 5.343, "b": 8.291, "c": 9.474, "alpha": 109.89, "beta": 106.34, "gamma": 93.36}, "sites": [["Sr", "2i", 0.1144, 0.2622, 0.5089], ["Zn", "2i", 0.399, 0.6959, 0.8895], ["Sn", "2i", 0.0083, 0.8383, 0.1144], ["P", "2i", 0.1807, 0.5184, 0.245], ["P", "2i", 0.4513, 0.9776, 0.7365], ["O", "2i", 0.0516, 0.6052, 0.9014], ["O", "2i", 0.1328, 0.7083, 0.2697], ["O", "2i", 0.1704, 0.4918, 0.3937], ["O", "2i", 0.2441, 0.0419, 0.6331], ["O", "2i", 0.3048, 0.8215, 0.7501], ["O", "2i", 0.3061, 0.0676, 0.3169], ["O", "2i", 0.4473, 0.4982, 0.2125], ["O", "2i", 0.4055, 0.8735, 0.0958]], "relaxed_in": "r²SCAN", "starting_structure": "a calculated one from the Alexandria database"}, "values": {"gap_slope_with_pressure_meV_per_GPa": null, "gap_slope_with_log_volume_eV": null, "least_direct_gap_slope_with_log_volume_eV": null, "hydrostatic_bulk_modulus_GPa": 37.9}, "ground_state": {"method": "r²SCAN", "program": "dft", "energy_above_hull_meV_per_atom": 38, "band_gap_eV": 3.85, "band_gap_with_spin_orbit_eV": 3.84, "magnetic_order": "none"}, "notes_on_the_results": {"notes": ["With 2% less and more volume (steps of 0.02 in ln V), and the shape and atoms relaxed, the pressure changes by +0.84 and −0.68 GPa, which is a bulk modulus of 37.9 GPa. Each 1% of volume changes a by 0.37%, b by 0.21% and c by 0.31%, and the angles too.", "The r²SCAN gap changes by −57 meV when squeezed and by +72 meV when stretched. Those make no single slope. The squeezed side alone gives a dE/d ln V of 2.84 eV and the stretched side 3.60, and neither counts as a result.", "The least direct gap changes by −57 meV when squeezed and by +72 meV when stretched. Those make no single slope. The squeezed side alone gives a dE/d ln V of 2.84 eV and the stretched side 3.60, and neither counts as a result."]}, "run_times": {"this_property": ["r²SCAN relaxation in a fixed cell, 11 runs (26 atoms, 112 k-points): from 22 s (1 step) to 69 s (8 steps) on 16 vCPUs (AMD EPYC), summing to 9.3 min.", "r²SCAN single point with band energies, 3 runs (26 atoms, 36 k-points, bands at 78 k-points): 16 to 21 s each on 16 vCPUs (AMD EPYC), summing to 56 s.", "Together these used 2.7 vCPU-hours."]}}